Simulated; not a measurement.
{"formula": "Y3Ni3Si", "space_group": "C2/m", "property": "optical response and colour of a metal", "method": {"name": "r²SCAN", "program": "dft", "known_error": "In our tests on 21 metals, its reflectance near 633 nm missed the measured one by 4 percentage points in the median, but by 19 to 28 in copper, TiN and AuAl₂, and in an earlier test by 38 in VN."}, "notes": ["The spectrum is that of independent particles, without local fields or spin–orbit coupling. The free electrons' damping isn't calculated, but taken as 0.1 eV. The transitions between bands are smeared by 0.1 eV, and their lifetimes, which would smooth peaks and dips, are left out.", "A reflectance is a flat surface's at normal incidence, and the colour is that of its mirror reflection in daylight. They and ε are means over polarisations. The film is free-standing and has that mean ε, and the sunlight is AM1.5G. The sphere is far smaller than the wavelength, and a value for a range is a mean over photon energy.", "The lowest plasmon is taken as the first energy at which ε₁ rises through zero with an ε₂ under 2, or under 5 if that zero is sharp. The strongest peak of energy loss can lie far higher. Over 8 eV ε₁ often grazes zero, so the plasmon can be many eV wide, and another zero could have counted. Its energy hasn't been tested against measurement."], "structure": {"cell": {"a": 10.236, "b": 3.916, "c": 14.064, "beta": 108.53}, "sites": [["Y", "4i", 0.0211, 0, 0.3851], ["Y", "4i", 0.105, 0, 0.9231], ["Y", "4i", 0.2417, 0, 0.2268], ["Ni", "4i", 0.3186, 0, 0.4654], ["Ni", "4i", 0.3993, 0, 0.9242], ["Ni", "4i", 0.4564, 0, 0.7657], ["Si", "4i", 0.2633, 0, 0.6133]], "relaxed_in": "r²SCAN", "starting_structure": "a calculated one from the Alexandria database"}, "values": {"unscreened_plasma_energy_of_free_electrons_eV": 2.94, "least_unscreened_plasma_energy_over_polarisations_eV": 1.96, "polarisation_of_plasmon_and_onset": "in the direction in which the crystal conducts best", "lowest_plasmon_eV": 14.14, "interband_onset_eV": null, "reflectance_percent": {"450 nm": 51, "550 nm": 55, "633 nm": 56, "650 nm": 56}, "permittivity_at_633_nm": {"ε1": -3.1, "ε2": 18}, "interband_ε2": {"0.5 eV": 65, "0.75 eV": 46, "1 eV": 32, "1.25 eV": 26, "1.5 eV": 24, "2 eV": 17, "3 eV": 9.9, "5 eV": 6.0}, "plasmonic_quality_−ε1/ε2_at_633_nm": 0.17, "colour_CIELAB": {"L*": 79, "a*": 0, "b*": 4, "C*": 4}, "sunlight_absorbed_by_an_opaque_piece_percent": 41, "daylight_through_a_10_nm_film_percent": 28, "width_of_hyperbolic_range_eV": 0.0, "absorption_of_a_small_sphere_in_water_um2_per_um3": {"400 to 700 nm": 20, "700 to 1350 nm": 5.8}, "mean_interband_ε2_from_800_to_2500_nm": 36}, "ground_state": {"method": "r²SCAN", "program": "dft", "energy_above_hull_meV_per_atom": 29, "magnetic_order": "none"}, "notes_on_the_results": {"notes": ["The free electrons' plasma energy is 2.94 eV (3.7 along b, 2.9 at 42° from c and 2.0 at 23° from a). The plasmon is given for light polarised in the direction in which the crystal conducts best. That polarisation's ε₁ first rises through zero at 4.82 eV, but with an ε₂ of 5.7 that is too damped to count as a plasmon. The lowest zero that is sharp, or has little loss, is the plasmon at 14.14 eV.", "For light polarised in the direction in which the crystal conducts best, the ε₂ of the transitions between bands is already over 1 at 0.3 eV, the lowest energy that is looked at, so no onset is given. A clear window, in which it stays under 1 just above the plasmon, is looked for only where the plasmon lies under 5 eV.", "At 633 nm, depending on the polarisation, the reflectance runs from 53 to 60%, a contrast of 7 points.", "The absorption of a small sphere of it in water has no strong, clear peak between 0.5 and 5 eV, but rises to 68 μm² per μm³ by 5 eV. The sphere's plasmon needs ε₁ near −3.5 and a small ε₂.", "From 4.83 eV to 5.32 eV, ε₁ is negative for one polarisation and positive for another, and that is the widest of several such stretches. But to count as hyperbolic it has to be larger in size than ε₂ in both, and no such range is 0.05 eV wide. Within that stretch it comes nearest at 5.00 eV, where ε is −0.74 + 6.1i at 3° from c and 0.44 + 6.0i along b."]}, "run_times": {"this_property": ["r²SCAN single point with independent-particle optics (14 atoms, 225 k-points, 232 bands, k·p interpolation between the k-points): 97 s on 16 vCPUs (AMD EPYC)."]}}